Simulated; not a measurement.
{"formula": "K3Mg2ZnF9", "space_group": "P-3m1", "property": "refractive index and optical absorption", "method": {"name": "r²SCAN by independent particles, moved to HSE06's gap, without excitons, local fields, phonons or spin–orbit coupling", "program": "dft", "known_error": "In our tests on 54 crystals with direct gaps over 1.2 eV, it missed the refractive index measured below the gap by 3% on average, while Abbe numbers were about a quarter too high, and absorption near the edge was often only half the measured."}, "notes": ["The onsets rest on HSE06's gap, which is too narrow in such halides, and leave out excitons, which lower a real edge and so take back part of that error. In our tests on five, that gap lay from 1.5 eV under the measured edge of absorption to 0.3 above it.", "The remaining notes are on the crystal's structure and ground state.", "The gap of a halide in r²SCAN is typically 25 to 35% too narrow, by our tests."], "values": {"refractive_index_at_long_wavelengths": 1.43, "electronic_permittivity": 2.03, "refractive_index_at_589_nm": 1.43, "birefringence_at_long_wavelengths": 0.0, "birefringence_at_589_nm": 0.0, "abbe_number": 120, "onset_of_direct_absorption_at_1_per_μm_eV": 9.47, "onset_above_band_gap_eV": 0.95, "onset_of_direct_absorption_at_10_per_μm_eV": 9.78, "direct_absorption_at_589_nm_per_μm": 0, "efficiency_of_an_ideal_solar_cell_0.5_μm_thick_by_direct_absorption_percent": 0.0}, "structure": {"cell": {"a": 5.66, "c": 6.934}, "sites": [["K", "1a", 0, 0, 0], ["K", "2d", "1/3", "2/3", 0.336], ["Mg", "2d", "1/3", "2/3", 0.8371], ["Zn", "1b", 0, 0, 0.5], ["F", "3e", 0.5, 0, 0], ["F", "6i", 0.1686, 0.8314, 0.6697]], "relaxed_in": "r²SCAN", "starting_structure": "a calculated one from the Alexandria database"}, "ground_state": {"method": "r²SCAN", "program": "dft", "energy_above_hull_meV_per_atom": 1, "magnetic_order": "none"}, "notes_on_the_results": {"notes": ["Every transition is moved up by 1.68 eV, which makes the least direct gap 8.58 eV, as in HSE06. The band gap in HSE06 is 8.52 eV, and without phonons nothing is absorbed between the two.", "The transition across r²SCAN's least direct gap, at Γ, is forbidden or nearly so: its Kane energy 2|p|²/m is under 0.01 eV. The first transition at that point whose mean Kane energy is 1 eV or more lies 0.92 eV higher.", "Direct absorption that is under 1 per μm, but can still matter in a thick piece, begins at the least direct gap of 8.58 eV.", "The polarisations' onsets lie close together: their spread, from where one reaches 1 per μm to where all do, is 0.01 eV.", "Up to 16 eV, the mean ε₂, smoothed by 0.1 eV, has peaks of 0.79 at 11.2 eV, 2.3 at 14.0 eV and 1.8 at 15.7 eV."]}, "run_times": {"this_property": ["HSE06 single point with band energies (15 atoms, 36 k-points, bands at 3 k-points): 15 s on 16 vCPUs (Intel Xeon).", "r²SCAN single point with independent-particle optics (15 atoms, 100 k-points, 110 bands, k·p interpolation between the k-points): 25 s on 4 vCPUs (AMD EPYC).", "r²SCAN single point with independent-particle optics (15 atoms, 100 k-points, 1 k-point for the optics, 33 empty bands): 17 s on 4 vCPUs (Intel Xeon).", "Together these used 6.8 vCPU-minutes."]}}